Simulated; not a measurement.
{"formula": "CoNi2Ir", "space_group": "P2/m", "property": "relaxed structure and formation energy", "method": {"name": "r²SCAN", "program": "dft", "known_error": "On magnetic metals in our tests, it missed measured formation enthalpies by 0.08 eV per atom and volumes by 2% on average. Its competing phases and elements may have used any of our builds. Put on one zero, their energies agreed within 0.13 meV per atom in nine of ten, but about one magnetic run in fifty ended in another state."}, "notes": ["A learned potential took the relaxation's first steps, and DFT finished it. No distortion of lower symmetry was looked for, except any that an order of spins or orbitals brings, so the crystal may be unstable against one.", "The values with spin–orbit coupling rest on a further run, with no atom moved and the spins started along c. All the others leave it out.", "The hull is built from a list of measured and predicted phases of these elements, in the same method. Most of those were relaxed by a learned potential and then loosely by DFT, which in a few left the potential's cell as it was.", "In our tests the cohesive energies of 22 transition metals missed by 0.4 eV per atom on average, and a compound carries its elements' errors in proportion.", "The states at the Fermi level are averaged over about 0.1 eV.", "A label such as Ni1 counts that element's sites, in the structure's order.", "The formation energy is relative to ferromagnetic fcc Co (lower in r²SCAN than its usual form), ferromagnetic fcc Ni and fcc Ir.", "Our list of phases has no other structure of this formula, so none was compared.", "r²SCAN puts the magnetic metals Cr, Fe and Co too low in energy beside many of their compounds, so one that has been made can seem unstable, most of all where that element is among its competing phases. In our tests, the formation energies of CoSb, Co₂P, Zr₂Co, HfCo₂, FeGe, FeSi and Cr₃Si lay about 0.1 to 0.2 eV per atom above measured ones, but those of Pt's alloys with Cr or Fe (CrPt₃, FePt, FePt₃ and Fe₃Pt) lay about as far below.", "r²SCAN can give a metal moments that are too large, or that the real one lacks, and can choose the wrong order."], "values": {"formation_energy_eV_per_atom": 0.02, "energy_above_hull_meV_per_atom": 43, "cohesive_energy_eV_per_atom": 5.27, "band_gap_eV": 0.0, "states_at_fermi_level_per_eV_per_atom": 0.95, "unenhanced_sommerfeld_coefficient_mJ_per_K2_per_mol_of_atoms": 2.25, "density_g_per_cm3": 13.03, "volume_Å3_per_atom": 11.74, "magnetic_order": "ferromagnetic", "kind_of_order_is_decided_in_this_method": true, "net_moment_μB_per_formula_unit": 3.83, "formation_energy_with_spin_orbit_eV_per_atom": 0.012, "band_gap_with_spin_orbit_eV": 0.0, "states_at_fermi_level_with_spin_orbit_per_eV_per_atom": 0.96, "dimensions_of_bonding": 3, "is_polar": false, "nearest_neighbours_Å": {"Co–Ir": 2.54, "Ni–Ni": 2.54}, "neighbours": {"Co": "4 Ir at 2.54 Å, 6 Ni (4 at 2.54 and 2 at 2.57 Å) and 2 Co at 2.58 Å [cuboctahedron]", "Ni1": "6 Ni (4 at 2.54 and 2 at 2.58 Å), 4 Co at 2.54 Å and 2 Ir at 2.57 Å [cuboctahedron]", "Ni2": "6 Ni (4 at 2.54 and 2 at 2.58 Å), 4 Ir at 2.54 Å and 2 Co at 2.57 Å [cuboctahedron]", "Ir": "4 Co at 2.54 Å, 6 Ni (4 at 2.54 and 2 at 2.57 Å) and 2 Ir at 2.58 Å [cuboctahedron]"}, "lowest_mixture_of_other_formulas": [{"formula": "CoNi", "space_group": "Pmma", "share_of_atoms": 0.5, "formation_energy_eV_per_atom": -0.024, "structure_is_from": "our own calculations"}, {"formula": "NiIr", "space_group": "I4_1/amd", "share_of_atoms": 0.5, "formation_energy_eV_per_atom": -0.021, "structure_is_from": "Alexandria"}], "energy_above_that_mixture_meV_per_atom": 43}, "structure": {"cell": {"a": 4.371, "b": 2.581, "c": 4.383, "beta": 108.24}, "sites": [["Co", "1a", 0, 0, 0], ["Ni", "1f", 0, 0.5, 0.5], ["Ni", "1g", 0.5, 0, 0.5], ["Ir", "1e", 0.5, 0.5, 0]], "relaxed_in": "r²SCAN", "before_relaxation": {"source": "a calculated one from the Alexandria database", "space_group": "P2/m", "cell": {"a": 4.422, "b": 2.593, "c": 4.425, "beta": 108.76}, "sites": [["Co", "1a", 0, 0, 0], ["Ni", "1f", 0, 0.5, 0.5], ["Ni", "1g", 0.5, 0, 0.5], ["Ir", "1e", 0.5, 0.5, 0]]}}, "run_times": {"relaxation_and_ground_state": ["The learned potential PET-OMat, first guess at the structure, which DFT may not use (4 atoms): 10 s on 4 vCPUs (AMD EPYC).", "r²SCAN single point, 9 runs (4 atoms): from 8 s (210 k-points, spin-polarised) to 20 s (972 k-points, spin-polarised, light settings) on 4 vCPUs (AMD EPYC), summing to 2.3 min.", "r²SCAN single point, 8 runs (8 atoms, spin-polarised): from 8 s (480 k-points, light settings) to 27 s (1,000 k-points) on 16 vCPUs (AMD EPYC), summing to 2.0 min.", "r²SCAN relaxation, 4 runs (spin-polarised): from 16 s (4 atoms, 768 k-points, 5 steps) to 47 s (4 atoms, 4,290 k-points, 6 steps) on 16 vCPUs (AMD EPYC), summing to 2.4 min.", "r²SCAN single point, 2 runs (8 atoms, spin-polarised, light settings): 34 s (480 k-points) and 2.2 min (486 k-points) on 16 vCPUs (AMD EPYC).", "r²SCAN single point with band energies, 2 runs (4 atoms, 4,290 k-points, bands at 599 k-points, spin-polarised): 22 to 36 s each on 16 vCPUs (AMD EPYC).", "r²SCAN single point with density of states (4 atoms, 3,328 k-points, spin-polarised): 29 s on 16 vCPUs (AMD EPYC).", "r²SCAN+SOC single point with density of states (4 atoms, 3,328 k-points): 50 s on 16 vCPUs (AMD EPYC).", "Together these used 2.7 vCPU-hours."]}}